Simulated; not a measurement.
{"material": "amorphous SiO₂/largely crystalline HfO₂ with an oxide layer of 50% Lu and 50% Mo", "family": "dipole layers between amorphous silica and largely crystalline hafnia", "design": {"dopant": "Lu", "codopant": "Mo", "share": 50}, "added_cations_1e14_per_cm2": {"Lu": 3.63, "Mo": 3.63}, "method": "Learned potentials made this structure. NEP89 quenched the two films, and PET-MAD relaxed them, and then, with every mass set to 25 u, melted the middle of the stack at 5000 K, held it at 3200 K for 4.5 ps, cooled it to 1400 K in 9 ps and then to 100 K, and relaxed it. r²SCAN at 500 eV (PAW, Γ point, dipole correction) then relaxed it for up to 12 steps, towards 0.12 eV/Å. Atoms tagged 0 stayed where the potentials put them, and those tagged 2 moved as one body. The undoped stacks' and crystalline oxides' values were calculated beforehand in the DFT code, with the same PAW files. A threshold shift is the vacuum step of a blank, which is the same stack with a layer of HfO₂, less this stack's.", "check_against_measurements": "This method missed its check: for six elements, differences between mean shifts were 0.32 V off, where 0.25 was allowed and predicting no change gives 0.44. That supports a large change's direction, and not its size. The other quantities are unchecked. No measured shift was compared for Lu. No measured shift was compared for Mo.", "limits": "There is no silicon channel, gate metal or fixed charge, and the layer was put at the interface by hand. The potentials have no explicit long-range electrostatics. PET-MAD's energies favour large dipoles more than r²SCAN's do, so it probably exaggerates differences between layers. The slab's free faces can set its gap. The melt's height is fixed by an assumed volume for each oxide, which the added thickness mostly repeats.", "note": "This is one small glass. Its step scatters from glass to glass by 0.6 to 1.2 V, depending on the layer, so only the mean of many is a prediction. A state's shares are as the DFT code divides it among the atoms, and another division would give other shares.", "zero_of_the_shifts": "The blank only adds HfO₂ to HfO₂, which should shift nothing, yet its vacuum step lies 0.26 ± 0.05 V from that of the stack with no layer, for an unknown cause. So the zero of these shifts is unsure by about that much, and those from the blank were mostly more negative than the measured ones. This layer's mean shift is negative from the blank and positive from the stack with no layer, so the calculation doesn't show which way it moves a threshold.", "threshold_shift_of_all_cells_V": {"mean": -0.122, "standard_error": 0.081, "cells": 127, "mean_from_the_stack_with_no_layer": 0.147}, "r2SCAN": {"vacuum_step_hafnia_less_silica_eV": -1.873, "slab_gap_eV": 2.243, "highest_filled_state_shares": {"O": 0.89, "Si": 0.04, "Hf": 0.0, "Lu": 0.07, "Mo": 0.0}, "lowest_empty_state_shares": {"O": 0.37, "Si": 0.01, "Hf": 0.01, "Lu": 0.01, "Mo": 0.6}, "threshold_shift_V": 0.193, "largest_force_left_eV_per_angstrom": 0.103, "dopants": {"Lu": {"effective_coordination_number": 5.0, "oxygen_bond_angstrom": 2.18, "share_of_its_oxygens_on_Si": 0.37, "share_of_its_oxygens_on_Hf": 0.42}, "Mo": {"effective_coordination_number": 4.21, "oxygen_bond_angstrom": 1.807, "share_of_its_oxygens_on_Si": 0.11, "share_of_its_oxygens_on_Hf": 0.39}}, "Si_O_Si_bridges": 44, "oxygens_on_one_Si": 8, "O_O_bonds": 0}, "structure_from_the_learned_potentials": {"cell_angstrom": [10.5, 10.5, 30.0], "elements": "O O Si O O Si O Si Si O O O Si O O O O O O O O O O Si O O O O O Si Si O Si Si O O O O Si O O O O Si Si O Si Si Si O O Si Si O Si O O O Si O O O Si O Si O O Si O O O Si O O Hf O O O Hf O Hf O O O O O O Hf O O Hf O O O O O Hf O Hf O Hf O Hf O Hf Hf O Hf Hf Hf O Hf O O Hf O O Hf O Hf O Hf O O O O O O O O Hf Hf O Hf O O O O Hf O Hf O O O O O O O O O Lu Mo Lu O O Mo Mo O O O O O O O O O Lu O Mo Lu", "tags": "10111001000001111011110001100110010111100010001010000010110100100001101012122121121112211211112112221122221222212121212211221221111211122221121211111111111111111111111111", "positions_angstrom": [[6.873, 7.142, 11.389], [4.267, 9.809, 8.776], [3.005, 1.152, 11.873], [0.158, 3.616, 13.547], [10.369, 1.631, 11.773], [1.011, 0.326, 6.729], [6.202, 9.382, 6.855], [5.991, 1.674, 12.539], [4.406, 6.244, 7.197], [1.91, 1.123, 5.627], [3.037, 5.492, 7.588], [6.726, 3.792, 5.168], [10.164, 8.204, 6.616], [1.171, 6.464, 9.861], [4.608, 1.095, 11.966], [2.415, 10.3, 12.548], [8.73, 3.63, 11.432], [7.624, 4.59, 7.586], [2.339, 8.968, 10.295], [6.176, 7.838, 13.923], [2.467, 2.494, 12.697], [2.693, 1.04, 10.262], [8.337, 10.475, 7.846], [10.288, 6.881, 9.157], [7.386, 8.302, 8.894], [1.871, 3.886, 9.278], [8.2, 9.395, 11.216], [5.408, 3.419, 7.449], [9.9, 5.67, 8.151], [2.0, 8.845, 11.889], [6.459, 6.618, 12.85], [10.489, 1.35, 7.434], [3.357, 1.663, 6.154], [1.704, 5.039, 10.357], [8.288, 2.269, 6.514], [0.686, 4.345, 11.362], [3.141, 5.362, 11.004], [2.157, 3.508, 15.269], [7.886, 8.046, 10.447], [9.252, 4.658, 5.664], [2.946, 2.609, 7.435], [0.332, 9.541, 6.003], [0.453, 8.693, 12.172], [2.288, 4.052, 7.763], [7.985, 3.82, 6.196], [8.599, 2.178, 9.15], [7.769, 2.763, 10.432], [4.647, 9.438, 7.235], [2.777, 10.188, 9.325], [0.233, 6.815, 5.981], [1.908, 10.267, 7.953], [6.268, 4.406, 8.439], [8.918, 1.454, 7.752], [4.84, 5.424, 5.832], [1.843, 3.628, 13.697], [10.433, 8.205, 8.23], [2.59, 5.136, 13.518], [6.588, 3.752, 9.875], [7.622, 9.087, 7.509], [9.175, 7.06, 10.287], [4.16, 0.255, 6.382], [5.475, 5.844, 8.406], [10.21, 3.198, 11.946], [4.175, 7.852, 6.988], [10.364, 5.351, 6.619], [8.543, 8.26, 6.456], [1.026, 4.237, 6.762], [3.417, 6.074, 12.408], [4.986, 5.899, 12.704], [4.233, 2.712, 5.238], [7.132, 1.58, 11.363], [5.255, 3.833, 5.853], [5.691, 5.941, 19.115], [6.696, 0.766, 24.772], [6.913, 2.551, 20.615], [6.699, 4.266, 24.782], [1.445, 0.764, 24.773], [9.377, 4.97, 17.397], [2.74, 9.507, 24.404], [2.88, 0.749, 20.976], [6.884, 6.092, 20.737], [9.466, 2.514, 23.013], [0.344, 9.791, 19.159], [9.793, 7.965, 17.119], [5.616, 0.797, 21.14], [9.138, 7.766, 24.825], [6.744, 6.013, 22.82], [4.315, 4.346, 19.39], [0.299, 4.211, 21.109], [6.741, 9.516, 22.815], [1.566, 5.908, 20.726], [0.313, 0.85, 21.174], [5.449, 7.762, 21.138], [7.988, 7.729, 20.47], [6.745, 2.523, 22.818], [3.865, 10.368, 14.789], [9.592, 4.118, 19.266], [1.493, 6.01, 22.82], [2.743, 2.51, 24.406], [6.697, 7.767, 24.774], [6.958, 9.389, 20.75], [7.334, 3.662, 15.652], [7.992, 9.513, 24.399], [4.213, 9.509, 23.013], [0.079, 0.764, 23.299], [7.993, 2.512, 24.403], [2.838, 4.147, 20.751], [7.993, 6.013, 24.405], [2.742, 6.008, 24.408], [0.078, 7.763, 23.299], [3.886, 7.76, 24.83], [4.352, 0.662, 19.492], [3.891, 4.259, 24.832], [4.92, 5.912, 15.36], [5.327, 7.761, 23.302], [0.824, 7.752, 21.176], [4.215, 6.011, 23.02], [9.642, 0.842, 19.365], [1.444, 7.76, 24.775], [0.082, 4.264, 23.303], [5.615, 4.272, 21.177], [1.558, 9.597, 20.647], [9.137, 0.761, 24.824], [9.464, 9.514, 23.007], [8.316, 2.523, 19.118], [3.885, 0.755, 24.826], [1.495, 2.52, 22.819], [8.104, 0.525, 20.607], [3.528, 4.35, 17.51], [2.99, 2.175, 18.971], [4.544, 7.794, 19.155], [5.332, 4.263, 23.307], [5.468, 2.582, 19.256], [1.751, 2.427, 20.659], [4.808, 2.437, 15.424], [4.218, 2.513, 23.019], [1.491, 9.511, 22.816], [9.141, 4.261, 24.826], [5.327, 0.761, 23.3], [0.313, 5.884, 19.136], [5.88, 4.182, 14.61], [1.448, 4.263, 24.781], [9.838, 2.554, 15.811], [9.465, 6.013, 23.016], [3.219, 6.384, 19.726], [9.148, 0.378, 17.389], [5.774, 9.528, 19.158], [4.637, 7.747, 17.113], [7.31, 6.933, 16.432], [0.371, 2.51, 19.093], [2.844, 5.579, 15.946], [0.18, 6.547, 17.279], [9.146, 4.513, 15.241], [6.348, 0.84, 13.92], [2.895, 7.599, 12.512], [5.217, 0.547, 15.488], [5.924, 7.63, 15.803], [6.236, 9.497, 15.939], [5.811, 3.215, 12.909], [7.339, 5.52, 13.682], [9.683, 0.003, 14.521], [4.536, 0.688, 17.274], [8.105, 4.52, 20.56], [3.209, 9.279, 19.469], [1.922, 6.97, 17.315], [1.379, 0.809, 16.376], [3.02, 2.293, 16.846], [0.457, 5.819, 15.59], [10.152, 0.857, 15.999], [9.645, 10.248, 12.37]]}, "structure_after_r2SCAN": {"cell_angstrom": [10.5, 10.5, 30.0], "elements": "O O Si O O Si O Si Si O O O Si O O O O O O O O O O Si O O O O O Si Si O Si Si O O O O Si O O O O Si Si O Si Si Si O O Si Si O Si O O O Si O O O Si O Si O O Si O O O Si O O Hf O O O Hf O Hf O O O O O O Hf O O Hf O O O O O Hf O Hf O Hf O Hf O Hf Hf O Hf Hf Hf O Hf O O Hf O O Hf O Hf O Hf O O O O O O O O Hf Hf O Hf O O O O Hf O Hf O O O O O O O O O Lu Mo Lu O O Mo Mo O O O O O O O O O Lu O Mo Lu", "tags": "10111001000001111011110001100110010111100010001010000010110100100001101012122121121112211211112112221122221222212121212211221221111211122221121211111111111111111111111111", "positions_angstrom": [[6.886, 7.164, 11.367], [4.267, 9.809, 8.776], [3.032, 1.203, 11.848], [0.198, 3.658, 13.509], [10.436, 1.701, 11.709], [1.011, 0.326, 6.729], [6.202, 9.382, 6.855], [6.021, 1.711, 12.526], [4.406, 6.244, 7.197], [1.91, 1.123, 5.627], [3.037, 5.492, 7.588], [6.726, 3.792, 5.168], [10.164, 8.204, 6.616], [1.201, 6.503, 9.818], [4.634, 1.141, 11.951], [2.432, 10.361, 12.537], [8.751, 3.66, 11.41], [7.624, 4.59, 7.586], [2.323, 9.015, 10.3], [6.194, 7.868, 13.874], [2.51, 2.558, 12.664], [2.721, 1.077, 10.239], [8.337, 10.475, 7.846], [10.288, 6.881, 9.157], [7.386, 8.302, 8.894], [1.879, 3.895, 9.282], [8.233, 9.411, 11.182], [5.408, 3.419, 7.449], [9.9, 5.67, 8.151], [2.024, 8.895, 11.896], [6.482, 6.627, 12.82], [10.489, 1.35, 7.434], [3.357, 1.663, 6.154], [1.73, 5.083, 10.326], [8.288, 2.269, 6.514], [0.691, 4.44, 11.344], [3.168, 5.405, 10.966], [2.214, 3.577, 15.229], [7.904, 8.056, 10.434], [9.252, 4.658, 5.664], [2.946, 2.609, 7.435], [0.332, 9.541, 6.003], [0.483, 8.724, 12.207], [2.288, 4.052, 7.763], [7.985, 3.82, 6.196], [8.599, 2.178, 9.15], [7.786, 2.782, 10.426], [4.647, 9.438, 7.235], [2.784, 10.214, 9.319], [0.233, 6.815, 5.981], [1.908, 10.267, 7.953], [6.268, 4.406, 8.439], [8.918, 1.454, 7.752], [4.84, 5.424, 5.832], [1.876, 3.688, 13.663], [10.433, 8.205, 8.23], [2.6, 5.202, 13.473], [6.591, 3.756, 9.875], [7.622, 9.087, 7.509], [9.19, 7.062, 10.296], [4.16, 0.255, 6.382], [5.475, 5.844, 8.406], [10.244, 3.262, 11.909], [4.175, 7.852, 6.988], [10.364, 5.351, 6.619], [8.543, 8.26, 6.456], [1.026, 4.237, 6.762], [3.444, 6.124, 12.366], [5.006, 5.922, 12.667], [4.233, 2.712, 5.238], [7.174, 1.596, 11.367], [5.255, 3.833, 5.853], [5.799, 5.98, 19.035], [6.842, 0.808, 24.694], [7.033, 2.595, 20.528], [6.846, 4.308, 24.704], [1.591, 0.806, 24.694], [9.427, 5.048, 17.36], [2.887, 9.549, 24.325], [2.998, 0.803, 20.895], [6.995, 6.13, 20.65], [9.612, 2.556, 22.935], [0.499, 9.854, 19.059], [9.808, 8.023, 17.098], [5.744, 0.846, 21.06], [9.284, 7.808, 24.746], [6.89, 6.055, 22.742], [4.418, 4.379, 19.316], [0.421, 4.25, 21.034], [6.887, 9.558, 22.737], [1.676, 5.958, 20.644], [0.436, 0.9, 21.095], [5.582, 7.797, 21.067], [8.104, 7.756, 20.356], [6.892, 2.564, 22.74], [3.957, 10.331, 14.736], [9.712, 4.161, 19.191], [1.639, 6.052, 22.742], [2.889, 2.552, 24.328], [6.843, 7.809, 24.695], [7.088, 9.415, 20.663], [7.34, 3.761, 15.687], [8.139, 9.555, 24.32], [4.359, 9.551, 22.935], [0.225, 0.806, 23.22], [8.14, 2.554, 24.324], [2.955, 4.206, 20.692], [8.14, 6.055, 24.327], [2.888, 6.05, 24.33], [0.224, 7.805, 23.221], [4.032, 7.802, 24.752], [4.464, 0.698, 19.431], [4.037, 4.3, 24.754], [4.954, 5.964, 15.303], [5.473, 7.802, 23.224], [0.934, 7.798, 21.1], [4.362, 6.052, 22.941], [9.778, 0.889, 19.288], [1.591, 7.802, 24.697], [0.228, 4.305, 23.225], [5.732, 4.311, 21.098], [1.677, 9.638, 20.563], [9.284, 0.802, 24.746], [9.611, 9.556, 22.929], [8.45, 2.558, 19.068], [4.032, 0.797, 24.748], [1.642, 2.562, 22.741], [8.239, 0.532, 20.516], [3.606, 4.433, 17.437], [3.148, 2.282, 18.93], [4.656, 7.831, 19.082], [5.478, 4.304, 23.228], [5.617, 2.632, 19.161], [1.87, 2.487, 20.583], [4.852, 2.452, 15.375], [4.364, 2.555, 22.941], [1.638, 9.553, 22.738], [9.287, 4.303, 24.748], [5.473, 0.802, 23.222], [0.441, 5.907, 19.053], [5.889, 4.206, 14.615], [1.595, 4.305, 24.703], [9.871, 2.672, 15.774], [9.612, 6.055, 22.938], [3.327, 6.434, 19.658], [9.247, 0.444, 17.32], [5.885, 9.562, 19.086], [4.699, 7.797, 17.051], [7.368, 6.933, 16.329], [0.504, 2.562, 19.002], [2.878, 5.671, 15.897], [0.227, 6.622, 17.224], [9.142, 4.62, 15.2], [6.398, 0.876, 13.896], [2.942, 7.654, 12.492], [5.282, 0.547, 15.452], [5.984, 7.674, 15.742], [6.344, 9.542, 15.914], [5.867, 3.254, 12.899], [7.366, 5.538, 13.65], [9.761, 0.12, 14.462], [4.585, 0.706, 17.222], [8.221, 4.569, 20.478], [3.337, 9.312, 19.433], [1.964, 7.072, 17.245], [1.456, 0.923, 16.304], [3.113, 2.36, 16.788], [0.478, 5.886, 15.534], [10.228, 0.978, 15.938], [9.678, 10.313, 12.318]]}, "run_times": ["melt and quench of 2 cells with the learned potential PET-MAD, 64 runs (170 atoms): 2,502 to 6,261 s each on 4 vCPUs (AMD EPYC, Intel Xeon).", "r²SCAN relaxation, 128 runs (170 atoms): 121 to 1,230 s each on 16 vCPUs (AMD EPYC, Intel Xeon).", "HSE06 single point, 4 runs (170 atoms): 420 to 879 s each on 16 vCPUs (AMD EPYC)."]}